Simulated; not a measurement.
{"formula": "Y4GaTeS2", "space_group": "P2/m", "property": "plasma frequency and Fermi velocity", "method": {"name": "r²SCAN", "program": "The DFT code and BoltzTraP2 26.3.1", "known_error": "In our tests on 28 metals, its plasma frequencies missed the measured ones by 13% in the median and were mostly too high, most of all in the magnets Fe and FeSn, at 1.7 and 2.6 times the measured."}, "notes": ["BoltzTraP2 interpolated the bands from 2124 irreducible k-points. The sums over the Fermi surface are at 300 K, without spin–orbit coupling. The plasma frequency is Drude's, unscreened. All electrons are taken to have one mean free path λ, which isn't calculated. Correlations that make electrons heavier are left out."], "values": {"plasma_frequency_eV": 3.36, "rms_fermi_velocity_1e5_m_per_s": 5.12, "resistivity_times_mean_free_path_1e-16_ohm_m2": 24.0, "lowest_plasma_frequency_eV": 2.74, "highest_plasma_frequency_eV": 3.68, "resistivity_times_mean_free_path_along_best_axis_1e-16_ohm_m2": 19.1, "resistivity_times_mean_free_path_along_worst_axis_1e-16_ohm_m2": 35.9}, "structure": {"cell": {"a": 7.13, "b": 3.993, "c": 7.238, "beta": 108.66}, "sites": [["Y", "2m", 0.2688, 0, 0.7784], ["Y", "2n", 0.2601, 0.5, 0.2437], ["Ga", "1a", 0, 0, 0], ["Te", "1f", 0, 0.5, 0.5], ["S", "1e", 0.5, 0.5, 0], ["S", "1g", 0.5, 0, 0.5]], "relaxed_in": "r²SCAN", "starting_structure": "a calculated one from the Alexandria database"}, "ground_state": {"method": "r²SCAN", "program": "dft", "energy_above_hull_meV_per_atom": 74, "magnetic_order": "none"}, "notes_on_the_results": {"notes": ["The plasma frequency is 3.68 eV at 20° from a, 3.58 along b and 2.74 at 20° from the normal to the ab plane, with a root mean square of 3.36. On their own k-mesh, these sums have 0.40 states per eV and atom at the Fermi level.", "The resistivity times λ is 19.1 × 10⁻¹⁶ Ω m² along b, 22.2 at 17° from a and 35.9 at 17° from the normal to the ab plane, with a harmonic mean of 24.0."]}, "run_times": {"this_property": ["r²SCAN single point with band energies, 7 runs (8 atoms, 240 k-points): from 8 s (bands at 303 k-points) to 33 s (bands at 2,124 k-points) on 16 vCPUs, summing to 1.7 min.", "BoltzTraP2, band interpolation and Boltzmann transport, 4 runs (8 atoms, 3 bands): from 3 s (113 irreducible k-points) to 18 s (2,124 irreducible k-points) on 4 vCPUs (Intel Xeon), summing to 28 s.", "Together these used 29 vCPU-minutes."]}}